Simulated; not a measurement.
{"formula": "TlGaCl4", "space_group": "P2_1/m", "property": "orbital make-up of the electronic states", "method": {"name": "r²SCAN+rVV10, with Löwdin's projections of the states", "program": "our DFT code", "known_error": "In our tests on 61 crystals, our DFT code and VASP agreed within 0.05 eV on a centre and 1 point on a share nine times in ten, but another choice of orbitals often changes a share by 10 to 60% of itself, and typically moves a centre by 0.1 eV, or by 0.3 for an early metal's d and 0.7 for a metal's p."}, "notes": ["Our DFT code projects the states on free atoms' orbitals, made orthogonal by Löwdin's method, and our own script averages over energy, so counts and shares are approximate.", "A shell's centre is the mean energy of the middle 80% of its filled states, over all its element's atoms, and its marks are the means around their 10% and 90% points. Its count includes its share of the bonds, so a formally empty shell has one too.", "Energies are from the valence-band top, and states are counted down to −17 eV. A shell may have gaps between its marks, so its centre is a mean and needn't be a level. Weight in a distant band can pull a mark far out, and the centre too.", "The shares of the highest filled and the lowest empty state are means over any states that are degenerate with them. Those within 0.3 eV can differ, since a flatter band nearby can outweigh that state.", "The rest of the states lies in shells that aren't named, such as most elements' outer s, or in no orbital, as between the atoms.", "These states are calculated without spin–orbit coupling, which would split Tl 6p.", "The remaining notes are on the crystal's structure and ground state.", "Without spin–orbit coupling, the gap in r²SCAN+rVV10 of a halide of Tl or Pb is typically about 10% too narrow.", "With spin–orbit coupling a gap in r²SCAN+rVV10 is usually too narrow, so it needn't be nearer the real one than the gap without."], "caution": "The crystal's structure or ground state is in some doubt; see the notes after the results.", "values": {"filled_shells": {"Tl 6s": {"electrons_per_atom": 2.0, "centre_eV": -2.53, "lower_mark_eV": -4.2, "upper_mark_eV": -0.2}, "Tl 6p": {"electrons_per_atom": 0.7, "centre_eV": null, "lower_mark_eV": null, "upper_mark_eV": -1.2}, "Ga 4s": {"electrons_per_atom": 0.8, "centre_eV": -7.98, "lower_mark_eV": -14.8, "upper_mark_eV": -5.3}, "Ga 4p": {"electrons_per_atom": 1.5, "centre_eV": null, "lower_mark_eV": null, "upper_mark_eV": -2.4}, "Cl 3p": {"electrons_per_atom": 5.4, "centre_eV": -1.73, "lower_mark_eV": -3.9, "upper_mark_eV": -0.7}}, "shares_within_0.3_eV_of_the_valence_band_top_percent": {"Cl 3p": 63, "Tl 6s": 35, "Tl 6p": 1, "the rest": 1}, "shares_within_0.3_eV_of_the_conduction_band_bottom_percent": {"Tl 6p": 34, "Ga 4s": 30, "Cl 3p": 22, "Ga 4p": 2, "the rest": 12}, "shares_of_the_highest_filled_state_percent": {"Cl 3p": 58, "Tl 6s": 40, "the rest": 1}, "shares_of_the_lowest_empty_state_percent": {"Tl 6p": 41, "Ga 4s": 26, "Cl 3p": 19, "Ga 4p": 1, "the rest": 13}}, "structure": {"cell": {"a": 6.271, "b": 9.35, "c": 6.314, "beta": 98.69}, "sites": [["Tl", "2e", 0.0822, 0.25, 0.2139], ["Ga", "2e", 0.5795, 0.25, 0.7169], ["Cl", "2e", 0.2338, 0.25, 0.7364], ["Cl", "2e", 0.6124, 0.25, 0.3776], ["Cl", "4f", 0.2629, 0.5636, 0.1203]], "relaxed_in": "r²SCAN+rVV10", "starting_structure": "a calculated one from the Open Quantum Materials Database"}, "ground_state": {"method": "r²SCAN+rVV10", "program": "our DFT code", "energy_above_hull_meV_per_atom": 16, "magnetic_order": "none"}, "notes_on_the_results": {"notes": ["Part of Tl 6p lies far down, among the s bands, which pull its lower mark down to −14.7 eV, and can pull its centre too, which comes out at −4.47 eV, so neither is given as a value.", "Part of Ga 4p lies far down, among the s bands, which pull its lower mark down to −14.9 eV, and can pull its centre too, which comes out at −7.05 eV, so neither is given as a value.", "The remaining notes are on the crystal's structure and ground state.", "The crystal lies 16 meV per atom above another structure of this formula, one from the Materials Project in space group Pnma."]}, "run_times": {"this_property": ["Our DFT code, r²SCAN+rVV10 single point with density of states (12 atoms, 48 k-points, 486-point k-mesh for the density of states): 48 s on 16 vCPUs (Intel Xeon)."]}}